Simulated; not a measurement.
{"formula": "NbNi14Ge", "space_group": "P4/mmm", "property": "relaxed structure and formation energy", "method": {"name": "r²SCAN", "program": "dft", "known_error": "On magnetic metals in our tests, it missed measured formation enthalpies by 0.08 eV per atom and volumes by 2% on average. Its competing phases and elements may have used any of our builds. Put on one zero, their energies agreed within 0.13 meV per atom in nine of ten, but about one magnetic run in fifty ended in another state."}, "notes": ["A learned potential took the relaxation's first steps, and DFT finished it. No distortion of lower symmetry was looked for, except any that an order of spins or orbitals brings, so the crystal may be unstable against one.", "The hull is built from a list of measured and predicted phases of these elements, in the same method. Most of those were relaxed by a learned potential and then loosely by DFT, which in a few left the potential's cell as it was.", "In our tests the cohesive energies of 22 transition metals missed by 0.4 eV per atom on average, and a compound carries its elements' errors in proportion.", "The states at the Fermi level are averaged over about 0.1 eV.", "A label such as Ni1 counts that element's sites, in the structure's order.", "The formation energy is relative to bcc Nb, ferromagnetic fcc Ni and diamond Ge.", "Our list of phases has no other structure of this formula, so none was compared.", "r²SCAN can give a metal moments that are too large, or that the real one lacks, and can choose the wrong order."], "caution": "Some of these results are doubtful; see the notes after them.", "values": {"formation_energy_eV_per_atom": -0.076, "energy_above_hull_meV_per_atom": 56, "cohesive_energy_eV_per_atom": 4.79, "band_gap_eV": 0.0, "states_at_fermi_level_per_eV_per_atom": 1.08, "unenhanced_sommerfeld_coefficient_mJ_per_K2_per_mol_of_atoms": 2.54, "density_g_per_cm3": 9.26, "volume_Å3_per_atom": 11.06, "magnetic_order": "antiferromagnetic", "kind_of_order_is_decided_in_this_method": false, "net_moment_μB_per_formula_unit": 0.0, "dimensions_of_bonding": 3, "is_polar": false, "nearest_neighbours_Å": {"Ni–Ni": 2.45, "Nb–Ni": 2.51, "Ni–Ge": 2.51}, "neighbours": {"Nb": "12 Ni (4 at 2.51 and 8 at 2.55 Å) [cuboctahedron]", "Ni1, Ni2 and Ni3": "12 Ni at 2.45 to 2.51 Å [cuboctahedron]", "Ni4": "2 Nb at 2.51 Å, 2 Ge at 2.51 Å and 8 Ni at 2.54 Å [cuboctahedron]", "Ni5": "10 Ni at 2.45 to 2.54 Å, 1 Ge at 2.52 Å and 1 Nb at 2.55 Å [cuboctahedron]", "Ge": "12 Ni (4 at 2.51 and 8 at 2.52 Å) [cuboctahedron]"}, "shortest_distances_of_other_pairs_Å": {"Nb–Ge": 3.54}, "lowest_mixture_of_other_formulas": [{"formula": "Ni", "share_of_atoms": 0.5}, {"formula": "Ni3Ge", "space_group": "Pm-3m", "share_of_atoms": 0.25, "formation_energy_eV_per_atom": -0.244, "structure_is_from": "the Materials Project"}, {"formula": "NbNi3", "space_group": "Pmmn", "share_of_atoms": 0.25, "formation_energy_eV_per_atom": -0.281, "structure_is_from": "the Materials Project"}], "energy_above_that_mixture_meV_per_atom": 56}, "structure": {"cell": {"a": 5.012, "c": 7.046}, "sites": [["Nb", "1a", 0, 0, 0], ["Ni", "1b", 0, 0, 0.5], ["Ni", "1d", 0.5, 0.5, 0.5], ["Ni", "2e", 0, 0.5, 0.5], ["Ni", "2f", 0, 0.5, 0], ["Ni", "8r", 0.2525, 0.2525, 0.2574], ["Ge", "1c", 0.5, 0.5, 0]], "relaxed_in": "r²SCAN", "before_relaxation": {"source": "a calculated one from the Alexandria database", "space_group": "P4/mmm", "cell": {"a": 5.083, "c": 7.077}, "sites": [["Nb", "1a", 0, 0, 0], ["Ni", "1b", 0, 0, 0.5], ["Ni", "1d", 0.5, 0.5, 0.5], ["Ni", "2e", 0, 0.5, 0.5], ["Ni", "2f", 0, 0.5, 0], ["Ni", "8r", 0.2523, 0.2523, 0.2559], ["Ge", "1c", 0.5, 0.5, 0]]}}, "notes_on_the_results": {"notes": ["The magnetic order is undecided, since the lowest states are too close to rank with confidence."]}, "run_times": {"relaxation_and_ground_state": ["The learned potential PET-OMat, first guess at the structure, which DFT may not use (16 atoms): 11 s on 4 vCPUs (Intel Xeon).", "r²SCAN single point, 16 runs (16 atoms): from 31 s (256 k-points, light settings) to 2.0 min (256 k-points, spin-polarised, light settings) on 4 vCPUs (Intel Xeon), summing to 22 min.", "r²SCAN single point, 43 runs (spin-polarised): from 14 s (16 atoms, 256 k-points, light settings) to 4.2 min (32 atoms, 588 k-points) on 16 vCPUs, summing to 41 min.", "r²SCAN relaxation, 4 runs (spin-polarised): from 7 s (16 atoms, 216 k-points, 2 steps) to 5.2 min (32 atoms, 588 k-points, 5 steps) on 16 vCPUs, summing to 8.4 min.", "r²SCAN single point, with its SCF unconverged (16 atoms, 256 k-points, spin-polarised, light settings): 16 min on 4 vCPUs (Intel Xeon).", "r²SCAN single point, with its SCF unconverged, 3 runs (16 atoms, 256 k-points, spin-polarised, light settings): 3.1 to 15 min each on 16 vCPUs (Intel Xeon), summing to 23 min.", "r²SCAN single point, 4 runs (16 atoms, 256 k-points, spin-polarised, light settings): 3.5 to 11 min each on 16 vCPUs (Intel Xeon), summing to 34 min.", "r²SCAN single point (16 atoms, 256 k-points, spin-polarised, light settings): 13 min on 4 vCPUs (Intel Xeon).", "r²SCAN single point, 5 runs (16 atoms, 256 k-points, spin-polarised, light settings): 2.8 to 11 min each on 32 vCPUs (Intel Xeon), summing to 32 min.", "r²SCAN single point with band energies (32 atoms, 588 k-points, bands at 85 k-points, spin-polarised): 7.9 min on 16 vCPUs (Intel Xeon).", "Together these used 51 vCPU-hours."]}}